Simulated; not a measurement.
{"formula": "Ti5NbAl4", "space_group": "P4/mmm", "property": "magnetic moments under pressure", "method": {"name": "r²SCAN, from cells of slightly less and more volume with the shape and atoms relaxed, at 0 K", "program": "dft", "known_error": "In our tests of r²SCAN on three strongly magnetic metals, the net moment's fall with pressure was within 12% of the measured one in two of them, but three times too small in YFe₂, and in 29 crystals whose d ln m/d ln V was 1 or more, another meta-GGA found no magnetic order in half, and typically differed by a factor of two in the rest."}, "notes": ["The remaining notes are on the crystal's structure and ground state.", "r²SCAN can give a metal moments that are too large, or that the real one lacks, and can choose the wrong order."], "caution": "Some of these results are doubtful; see the notes after them.", "structure": {"cell": {"a": 3.333, "c": 14.852}, "sites": [["Ti", "1a", 0, 0, 0], ["Ti", "2g", 0, 0, 0.1952], ["Ti", "2g", 0, 0, 0.398], ["Nb", "1d", 0.5, 0.5, 0.5], ["Al", "2h", 0.5, 0.5, 0.0976], ["Al", "2h", 0.5, 0.5, 0.2967]], "relaxed_in": "r²SCAN", "starting_structure": "a calculated one from the Alexandria database"}, "values": {"log_moment_slope_with_log_volume": 3.81, "hydrostatic_bulk_modulus_GPa": 114}, "ground_state": {"method": "r²SCAN", "program": "dft", "energy_above_hull_meV_per_atom": 92, "magnetic_order": "ferrimagnetic"}, "notes_on_the_results": {"notes": ["With 2% less and more volume (steps of 0.02 in ln V), and the shape and atoms relaxed, in the same magnetic order, the pressure changes by +2.36 and −2.20 GPa, which is a bulk modulus of 114 GPa. Each 1% of volume changes a by 0.37% and c by 0.26%.", "The integral of the spin density's size, which is 0.33 μB per atom, changes by −8.33% when squeezed and by +6.89% when stretched, so d ln m/d ln V is 3.81. The net moment changes by −0.088 and +0.064 μB per formula unit.", "In this method a strain lowers the structure's energy, so it is mechanically unstable, and these results are for it with its symmetry kept."]}, "run_times": {"this_property": ["r²SCAN relaxation in a fixed cell, 7 runs (10 atoms, 512 k-points, spin-polarised): from 8 s (1 step) to 36 s (4 steps) on 16 vCPUs, summing to 2.3 min."]}}